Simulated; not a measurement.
{"formula": "PrOBr", "space_group": "P4/nmm", "property": "electronic permittivity and Born charges", "method": {"name": "HSE06 perturbation theory, with the ions held, on the structure from r²SCAN", "program": "our DFT code", "known_error": "In our tests of HSE06 on 19 crystals without moments, the electronic permittivity was typically 2% from the measured one, and at worst 35% too low, but no tested crystal had 4f in the core."}, "notes": ["The indices and the reflectance, at normal incidence, hold well below the gap and above the vibrations, and the polarisability is by Clausius and Mossotti's relation. A single permittivity is a mean over directions, and the single index and the reflectance follow from the mean electronic permittivity. The principal indices are listed lowest first, and the birefringence is their spread.", "Tensors have x along a and y in the plane of a and b, and a Born tensor is that of the atom at its site's listed position, with a row for each direction of the field.", "The structure's stability wasn't tested in HSE06.", "The remaining notes are on the crystal's structure and ground state.", "Pr is calculated as trivalent, with its 4f electrons held in the core, so their moment and levels are left out. Its PAW file is pslibrary's, regenerated with an added f projector that was set by agreement with VASP.", "Pr's filled 4f level can really lie above the anions' bands, and narrow the gap greatly.", "The gap in r²SCAN is usually too narrow, unless a real 4f level lies inside it."], "caution": "The crystal's structure or ground state is in some doubt; see the notes after the results.", "values": {"electronic_permittivity": 4.13, "refractive_index": 2.03, "principal_refractive_indices": [1.974, 2.06, 2.06], "birefringence": 0.086, "reflectance_below_the_gap": 0.116, "electronic_polarisability_Å3_per_formula_unit": 7.9, "electronic_permittivity_tensor": [[4.25, 0, 0], [0, 4.25, 0], [0, 0, 3.9]], "born_charges_e": [{"site": "Pr", "mean": 4.04, "tensor": [[4.34, 0, 0], [0, 4.34, 0], [0, 0, 3.43]]}, {"site": "O", "mean": -2.68, "tensor": [[-2.92, 0, 0], [0, -2.92, 0], [0, 0, -2.21]]}, {"site": "Br", "mean": -1.35, "tensor": [[-1.42, 0, 0], [0, -1.42, 0], [0, 0, -1.22]]}]}, "structure": {"origin_choice": 2, "cell": {"a": 4.088, "c": 7.762}, "sites": [["Pr", "2c", 0.25, 0.25, 0.1546], ["O", "2a", 0.75, 0.25, 0], ["Br", "2c", 0.25, 0.25, 0.6455]], "relaxed_in": "r²SCAN", "starting_structure": "a measured one from the Crystallography Open Database"}, "ground_state": {"method": "r²SCAN", "program": "our DFT code", "energy_above_hull_meV_per_atom": 0, "magnetic_order_without_4f_moments": "none"}, "notes_on_the_results": {"notes": ["The field's first k-mesh was too coarse, so HSE06's response is from a finer one.", "The remaining notes are on the crystal's structure and ground state.", "Its volume ends 5% larger than in the measured structure from which it began, which is beyond the usual error."]}, "run_times": {"this_property": ["Our DFT code, HSE06 single point (6 atoms, 18 k-points): 6 s on 16 vCPUs (AMD EPYC).", "Our DFT code, HSE06 DFPT permittivity and Born charges with their ground state (6 atoms, 18 k-points): 3.0 min on 16 vCPUs (Intel Xeon).", "Our DFT code, HSE06 DFPT permittivity and Born charges with their ground state (6 atoms, 64 k-points, 64-point k-mesh for the field's response in a reduced basis, 448-point k-mesh for the sum of the electric susceptibility, 3×3×3 k-mesh for the exact exchange in that response): 12 min on 32 vCPUs (Intel Xeon).", "Together these used 7.4 vCPU-hours."]}}